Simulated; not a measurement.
{"formula": "La2WO6", "space_group": "P2_12_12_1", "property": "point defect", "of": {"defect": "interstitial O"}, "method": {"name": "HSE06 supercell at one k-point, with the atoms held where r²SCAN left them after a search in PBEsol, and corrected for its size", "program": "VASP 6.6.1, with our DFT code for the band gap and the permittivities, and pydefect 0.10.1 for the correction"}, "notes": ["Charges from +4 to −2 were calculated, in a supercell of 144 atoms whose images lie 12.8 Å apart. There, at one mean-value k-point, away from Γ, VASP relaxed 23 defect structures with PBEsol, and then, with r²SCAN, the best at each charge that the defect held. A relaxation stops, often at its first step in the second functional, once it is predicted to gain under 4 meV more in the first or 8 meV in the second, and that gain is counted. One that runs out of steps may have up to 50 meV left. The size correction (after Kumagai and Oba) uses a static permittivity of 28 to 48 by axis.", "Only its likeliest places were calculated, so a lower one may have been missed. Only the nearest neighbours are listed, so longer bonds may be left out.", "In such a compound of W, HSE06's gap may be too wide as well as too narrow, and the levels' depths err with it.", "The remaining notes are on the crystal's structure and ground state.", "In a wide-gap oxide of Ti, V, Nb, Ta, Mo or W, the gap in r²SCAN is typically 0 to 15% below the measured edge of absorption, by our tests."], "caution": "Some of these results are doubtful; see the notes after them.", "structure": {"cell": {"a": 7.517, "b": 10.39, "c": 12.809}, "sites": [["La", "4a", 0.02, 0.2229, 0.4131], ["La", "4a", 0.0676, 0.0844, 0.9154], ["La", "4a", 0.2367, 0.0476, 0.1739], ["La", "4a", 0.2387, 0.5544, 0.3657], ["W", "4a", 0.0353, 0.3778, 0.1308], ["W", "4a", 0.051, 0.7287, 0.819], ["O", "4a", 0.0011, 0.2928, 0.8162], ["O", "4a", 0.0227, 0.5576, 0.7701], ["O", "4a", 0.0256, 0.2033, 0.081], ["O", "4a", 0.0286, 0.9433, 0.0704], ["O", "4a", 0.0496, 0.5451, 0.2069], ["O", "4a", 0.0986, 0.9474, 0.4814], ["O", "4a", 0.1514, 0.2485, 0.6107], ["O", "4a", 0.1746, 0.6571, 0.9351], ["O", "4a", 0.1747, 0.3042, 0.2485], ["O", "4a", 0.1768, 0.8821, 0.8505], ["O", "4a", 0.1788, 0.8518, 0.2943], ["O", "4a", 0.2509, 0.5897, 0.5556]], "relaxed_in": "r²SCAN", "starting_structure": "a calculated one from the Materials Project"}, "values": {"host_band_gap_eV": 4.75, "stable_charges": null, "transition_levels": [{"charges": "+4/+2", "above_valence_band_eV": null, "below_conduction_band_eV": null}, {"charges": "+2/0", "above_valence_band_eV": 1.32, "below_conduction_band_eV": 3.42}, {"charges": "0/-2", "above_valence_band_eV": 2.55, "below_conduction_band_eV": 2.2}]}, "ground_state": {"method": "r²SCAN", "program": "our DFT code", "energy_above_hull_meV_per_atom": 7, "magnetic_order": "none"}, "notes_on_the_results": {"notes": ["VASP then ran HSE06 on eight of the defect's structures and on the perfect cell, with the atoms held. Those are the states that were stable in r²SCAN or might become so, and the hybrid hasn't tested any other charge. The valence-band top is the perfect cell's highest level, moved by r²SCAN's step from its k-point to the true top, and the gap of 4.7 eV is HSE06's by our DFT code. These values leave out spin–orbit coupling, which narrows the ground state's gap by 0.09 eV.", "The study in r²SCAN has these doubts. At a charge of +4, but for the move of the valence-band top to HSE06's, holes are bound hardly more deeply than in the perfect crystal, if at all, and may lie on the host. So that charge isn't counted. Whether a charge more positive than +2 is stable isn't known, since that turns on an energy that this method can't give. The hybrid ran only on its structures, so a level beside a charge of +4 isn't settled here either.", "As the Fermi level rises through the gap, the defect's charge seems to go from +4 to +2, then 0, then −2. (+4/+2) isn't settled, and came out 1.12 eV above the valence-band top and 3.62 eV below the conduction-band bottom. It takes more than one electron at once (negative U), and there the charge +3 lies 0.37 eV higher. (+2/0) lies 1.32 eV above the valence-band top and 3.42 eV below the conduction-band bottom. It takes more than one electron at once (negative U), and there the charge +1 lies 0.33 eV higher. (0/−2) lies 2.55 eV above the valence-band top and 2.20 eV below the conduction-band bottom. It takes more than one electron at once (negative U), and there the charge −1 lies 0.45 eV higher.", "Counting from the valence-band top, the study from r²SCAN's energies, in the same gap, has (+4/+2) at 1.01 eV; (+2/0) at 1.27 eV; (0/−2) at 2.38 eV. Not all of that study's levels are settled.", "At a charge of −2, it has 1 W at 2.00 Å, 3 La at 2.38 to 2.84 Å and 2 O at 2.38 to 2.40 Å, and one O atom has moved 1.2 Å away from it. At a charge of 0, it has 1 O at 1.48 Å, and one O atom has moved 0.8 Å away from it. At a charge of +2, it has 2 O at 1.49 Å. At a charge of +4, it has 2 O at 1.43 to 1.51 Å, and one O atom has moved 1.3 Å off its site.", "At a charge of +4, HSE06 leaves a force of 1.6 eV/Å, net of any in the perfect cell, on an atom, so that state might gain up to some tenths of an eV by relaxing.", "The remaining notes are on the crystal's structure and ground state.", "The crystal lies 7 meV per atom above another structure of this formula, one from the Materials Project in space group P2_12_12_1 too but with its atoms arranged differently."], "on_the_method": {"known_error": "This sort of defect wasn't checked systematically, but donors' levels deeper than 0.1 eV were 0.3 eV from measured ones on average, and anion vacancies' 0.5 eV."}}, "run_times": {"this_property": ["Our DFT code, r²SCAN single point (72 atoms, 12 k-points): 78 s on 4 vCPUs (Intel Xeon Platinum 8259CL).", "Our DFT code, HSE06 single point with band energies (72 atoms, 4 k-points, bands at 5 k-points): 13 min on 32 vCPUs (AMD EPYC).", "Our DFT code, r²SCAN single point with band energies (72 atoms, 24 k-points, bands at 4 k-points): 2.6 min on 4 vCPUs (Intel Xeon 6975P-C).", "Our DFT code, r²SCAN DFPT Γ-point phonons, permittivity and Born charges with their ground state (72 atoms, 12 k-points, further k-points of its own for the field's response): 10 min on 16 vCPUs (AMD EPYC).", "pydefect, finite-size charge corrections, 40 runs: 2 to 6 s each on 4 vCPUs, summing to 1.8 min.", "Its runs, timed or not, include those on the perfect crystal, and the semilocal search for the defect's structures."]}}